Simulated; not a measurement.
{"formula": "HfCo2Si2", "space_group": "I4/mmm", "property": "core-level shift in X-ray photoemission", "of": {"line": "Si 2p", "reference": "silicon, in space group 227"}, "method": {"name": "r²SCAN without spin–orbit coupling, with a core electron lifted to the Fermi level on one atom in a supercell of 45 atoms, and the valence electrons relaxed (ΔSCF). Our own script subtracts the reference crystal's result", "program": "VASP 6.6.1, with our DFT code and pydefect 0.10.1 for a charged supercell's images", "known_error": "In our tests on 43 lines of metals it missed the measured shifts by 0.3 eV on average, and Pd's and Pt's in intermetallics were about 0.6 too high."}, "notes": ["The reference is counted from its valence band's top, so the shift is higher than it would be from its Fermi level, by up to its gap. The reference's hole is corrected for its periodic images, and that is subtracted with it.", "A positive shift is a higher binding energy than the reference's. The initial-state part is from the level's depth in the ground state, and the screening part is positive where the hole is screened less well than in the reference. Satellites, vibrations and surfaces are left out.", "The level's depth is from the crystal's own cell, and the screening part from two runs of the supercell with the same settings, with the hole and without. There the hole's atom is a species of its own, and the others may have softer PAW files.", "The reference was calculated at its measured structure."], "values": {"binding_energy_from_the_fermi_level_eV": 98.54, "binding_energy_shift_eV": -0.25, "initial_state_part_eV": -0.09, "screening_part_eV": -0.16, "counted_from": "the Fermi level", "reference_counted_from": "the valence band's top"}, "structure": {"cell": {"a": 3.7, "c": 9.545}, "sites": [["Hf", "2a", 0, 0, 0], ["Co", "4d", 0, 0.5, 0.25], ["Si", "4e", 0, 0, 0.3782]], "relaxed_in": "r²SCAN", "starting_structure": "a calculated one from the Materials Project"}, "ground_state": {"method": "r²SCAN", "program": "our DFT code", "energy_above_hull_meV_per_atom": 0, "magnetic_order": "none"}, "run_times": {"this_property": ["Our DFT code, r²SCAN DFPT permittivity and Born charges with their ground state (2 atoms, 9×9×9 k-mesh, further k-points of its own for the field's response): 3 s on 4 vCPUs (AMD EPYC).", "pydefect, image-charge correction: 2 s on 4 vCPUs (AMD EPYC).", "Its runs, timed or not, include those on its reference."]}}